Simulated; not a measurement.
{"formula": "Sc5Al", "space_group": "Cmmm", "property": "orbital make-up of the electronic states", "method": {"name": "r²SCAN, with Löwdin's projections of the states", "program": "our DFT code", "known_error": "In our tests on 61 crystals, our DFT code and VASP agreed within 0.05 eV on a centre and 1 point on a share nine times in ten, but another choice of orbitals often changes a share by 10 to 60% of itself, and typically moves a centre by 0.1 eV, or by 0.3 for an early metal's d and 0.7 for a metal's p."}, "notes": ["Our DFT code projects the states on free atoms' orbitals, made orthogonal by Löwdin's method, and our own script averages over energy, so counts and shares are approximate.", "A shell's centre is the mean energy of the middle 80% of its filled states, over all its element's atoms, and its marks are the means around their 10% and 90% points. Its count includes its share of the bonds, so a formally empty shell has one too.", "Energies are from the Fermi level, and states are counted down to −17 eV. A shell may have gaps between its marks, so its centre is a mean and needn't be a level. Weight in a distant band can pull a mark far out, and the centre too.", "Densities of states are of both spins, and are converged to about 5%, except beside narrow peaks and in dips. Those at the Fermi level are averaged over about 0.1 eV, so beside a steep edge they take in its tail.", "The rest of the states lies in shells that aren't named, such as most elements' outer s, or in no orbital, as between the atoms. Most metals' empty p shells aren't projected on, so their neighbours' counts and shares take in part of that weight.", "The d shell of Sc is wide enough to take in part of the neighbours' states, so its weight in the filled states and at the Fermi level can be too high."], "caution": "The crystal's structure or ground state is in some doubt; see the notes after the results.", "values": {"filled_shells": {"Sc 3d": {"electrons_per_atom": 1.9, "centre_eV": -1.03, "lower_mark_eV": -2.6, "upper_mark_eV": -0.3}, "Al 3p": {"electrons_per_atom": 2.8, "centre_eV": -1.84, "lower_mark_eV": -3.5, "upper_mark_eV": -0.7}}, "states_at_the_fermi_level_per_eV_per_atom": 0.54, "mean_states_per_eV_per_atom_in_ranges_from_the_fermi_level": {"−1.5 to 0 eV": 1.06, "−0.3 to 0 eV": 0.74, "0 to 0.3 eV": 1.13, "0 to 1.5 eV": 1.38}, "shares_at_the_fermi_level_percent": {"Sc 3d": 86, "Al 3p": 5, "the rest": 10}, "states_at_the_fermi_level_per_eV_per_atom_of_its_element": {"Sc 3d": 0.56, "Al 3p": 0.15}}, "structure": {"cell": {"a": 4.49, "b": 13.814, "c": 4.45}, "sites": [["Sc", "2a", 0, 0, 0], ["Sc", "4i", 0, 0.3353, 0], ["Sc", "4j", 0, 0.1583, 0.5], ["Al", "2c", 0.5, 0, 0.5]], "relaxed_in": "r²SCAN", "starting_structure": "a calculated one from the Alexandria database"}, "ground_state": {"method": "r²SCAN", "program": "our DFT code", "energy_above_hull_meV_per_atom": 56, "magnetic_order": "antiferromagnetic"}, "notes_on_the_results": {"notes": ["Within 1.5 eV of the Fermi level the density of states, per eV and atom and averaged over about 0.1 eV, is highest (1.69) at +1.30 eV. Within 1.5 eV of the Fermi level it is lowest (0.53) at −0.05 eV.", "The remaining notes are on the crystal's structure and ground state.", "DFT often gives a metal weak moments that the real one lacks, so this one's may not be real.", "In its magnetic order, a distortion shifts atoms by up to 0.03 Å, which is averaged out in the structure that is given."]}, "run_times": {"this_property": ["Our DFT code, r²SCAN single point with density of states (12 atoms, 256 k-points, 1,800-point k-mesh for the density of states, spin-polarised): 1.7 min on 16 vCPUs (AMD EPYC)."]}}